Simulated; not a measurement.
{"formula": "WNi2Si3", "space_group": "Pmc2_1", "property": "orbital make-up of the electronic states", "method": {"name": "r²SCAN, with Löwdin's projections of the states", "program": "our DFT code", "known_error": "In our tests on 61 crystals, our DFT code and VASP agreed within 0.05 eV on a centre and 1 point on a share nine times in ten, but another choice of orbitals often changes a share by 10 to 60% of itself, and typically moves a centre by 0.1 eV, or by 0.3 for an early metal's d and 0.7 for a metal's p."}, "notes": ["Our DFT code projects the states on free atoms' orbitals, made orthogonal by Löwdin's method, and our own script averages over energy, so counts and shares are approximate.", "A shell's centre is the mean energy of the middle 80% of its filled states, over all its element's atoms, and its marks are the means around their 10% and 90% points. Its count includes its share of the bonds, so a formally empty shell has one too.", "Energies are from the Fermi level, and states are counted down to −12 eV, or −17 for W 5d and Si 3p. A shell may have gaps between its marks, so its centre is a mean and needn't be a level. Weight in a distant band can pull a mark far out, and the centre too.", "Densities of states are of both spins, and are converged to about 5%, except beside narrow peaks and in dips. Those at the Fermi level are averaged over about 0.1 eV, so beside a steep edge they take in its tail.", "The rest of the states lies in shells that aren't named, such as most elements' outer s, or in no orbital, as between the atoms. Most metals' empty p shells aren't projected on, so their neighbours' counts and shares take in part of that weight.", "These states are calculated without spin–orbit coupling, which would split W 5d."], "structure": {"cell": {"a": 3.433, "b": 8.637, "c": 5.182}, "sites": [["W", "2a", 0, 0.1036, 0], ["Ni", "2a", 0, 0.2269, 0.4959], ["Ni", "2b", 0.5, 0.4614, 0.5212], ["Si", "2a", 0, 0.3908, 0.839], ["Si", "2b", 0.5, 0.0887, 0.6502], ["Si", "2b", 0.5, 0.2864, 0.1929]], "relaxed_in": "r²SCAN", "starting_structure": "a calculated one from the Alexandria database"}, "values": {"filled_shells": {"W 5d": {"electrons_per_atom": 5.4, "centre_eV": -3.05, "lower_mark_eV": -7.1, "upper_mark_eV": -0.9}, "Ni 3d": {"electrons_per_atom": 8.9, "centre_eV": -2.78, "lower_mark_eV": -4.6, "upper_mark_eV": -1.4}, "Si 3p": {"electrons_per_atom": 2.8, "centre_eV": -4.36, "lower_mark_eV": -8.7, "upper_mark_eV": -1.4}}, "states_at_the_fermi_level_per_eV_per_atom": 0.21, "mean_states_per_eV_per_atom_in_ranges_from_the_fermi_level": {"−1.5 to 0 eV": 0.54, "−0.3 to 0 eV": 0.19, "0 to 0.3 eV": 0.26, "0 to 1.5 eV": 0.27}, "shares_at_the_fermi_level_percent": {"Ni 3d": 34, "W 5d": 28, "Si 3p": 27, "the rest": 11}, "states_at_the_fermi_level_per_eV_per_atom_of_its_element": {"W 5d": 0.35, "Ni 3d": 0.21, "Si 3p": 0.11}}, "ground_state": {"method": "r²SCAN", "program": "our DFT code", "energy_above_hull_meV_per_atom": 47, "magnetic_order": "none"}, "notes_on_the_results": {"notes": ["Within 1.5 eV of the Fermi level the density of states, per eV and atom and averaged over about 0.1 eV, is highest (1.17) at −1.35 eV. Within 1.5 eV of the Fermi level it is lowest (0.18) at −0.20 eV."]}, "run_times": {"this_property": ["Our DFT code, r²SCAN single point with density of states (12 atoms, 280 k-points, 1,976-point k-mesh for the density of states): 48 s on 16 vCPUs (AMD EPYC)."]}}